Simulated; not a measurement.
{"formula": "BaMg3(CO3)4", "space_group": "R32", "property": "band gap", "method": {"name": "HSE06, without phonons or spin–orbit coupling, but for the values that name the coupling", "program": "dft"}, "notes": ["HSE06's band edges were sought on its k-mesh, at points where the ground state's bands lie at or near their edges, and where its own levels pointed to a narrower gap. So a place that symmetry doesn't fix is usually taken from those bands, and is only rough.", "Coordinates of k are in the reciprocal axes of the conventional cell."], "structure": {"cell": {"a": 9.638, "c": 8.129}, "sites": [["Ba", "3a", 0, 0, 0], ["Mg", "9d", 0.5488, 0, 0], ["C", "3b", 0, 0, 0.5], ["C", "9e", 0.4496, 0, 0.5], ["O", "9e", 0.5855, 0, 0.5], ["O", "9e", 0.8659, 0, 0.5], ["O", "18f", 0.0121, 0.2164, 0.2007]], "relaxed_in": "r²SCAN", "starting_structure": "a calculated one from the Alexandria database"}, "values": {"band_gap_eV": 6.81, "gap_type": "indirect", "valence_top_at": "Γ", "conduction_bottom_at": "near k = (0, 0, 0.73)", "least_direct_gap_eV": 6.86, "least_direct_gap_at": "near k = (0, 0, 0.64)", "band_gap_with_spin_orbit_eV": 6.81}, "ground_state": {"method": "r²SCAN", "program": "dft", "energy_above_hull_meV_per_atom": 36, "band_gap_eV": 5.49, "magnetic_order": "none"}, "notes_on_the_results": {"notes": ["Spin–orbit coupling doesn't change the gap in r²SCAN on this structure, and so is taken not to change HSE06's."], "on_the_method": {"known_error": "In our tests on 19 crystals other than halides to which it gave over 6 eV, HSE06 missed the measured gap, mostly an edge of absorption, by 0.65 eV on average, and was usually too narrow."}}, "run_times": {"this_property": ["HSE06 single point with band energies (20 atoms, 3×3×3 k-mesh, bands at 4 k-points): 62 s on 16 vCPUs (AMD EPYC).", "r²SCAN+SOC single point with band energies (20 atoms, 54 k-points, with a search for the band edges): 3.8 min on 16 vCPUs (Intel Xeon).", "Together these used 77 vCPU-minutes.", "Of these, the runs added for a study of the band edges with spin–orbit coupling used 60 vCPU-minutes."]}}